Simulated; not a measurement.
{"formula": "CaAu2GeSe4", "space_group": "I222", "property": "relaxed structure and formation energy", "method": {"name": "r²SCAN+rVV10", "program": "our DFT code", "known_error": "On layered crystals in our tests, it missed measured formation enthalpies by 0.08 eV per atom and volumes by 1.9% on average. Its competing phases and elements may have used any of our builds. Put on one zero, their energies agreed within 0.13 meV per atom in nine of ten, but about one magnetic run in fifty ended in another state."}, "notes": ["A learned potential took the relaxation's first steps, and DFT finished it. No distortion of lower symmetry was looked for, except any that an order of spins or orbitals brings, so the crystal may be unstable against one.", "The values with spin–orbit coupling rest on a further run, with no atom moved. All the others leave it out. In our tests on six compounds, our DFT code and VASP differed by 0.01 eV per atom on average in the coupling's effect on the formation energy.", "The hull is built from a list of measured and predicted phases of these elements, in the same method. Most of those were relaxed by a learned potential and then loosely by DFT, which in a few left the potential's cell as it was.", "In our tests the cohesive energies of 22 transition metals missed by 0.4 eV per atom on average, and a compound carries its elements' errors in proportion.", "The formation energy is relative to fcc Ca, fcc Au, diamond Ge and trigonal Se.", "Our list of phases has no other structure of this formula, so none was compared.", "The gap in r²SCAN+rVV10 is typically 20 to 30% too narrow, by our tests."], "values": {"formation_energy_eV_per_atom": -0.652, "energy_above_hull_meV_per_atom": 68, "cohesive_energy_eV_per_atom": 3.74, "band_gap_eV": 1.14, "gap_is_direct": true, "least_direct_gap_eV": 1.14, "density_g_per_cm3": 6.63, "volume_Å3_per_atom": 25.76, "magnetic_order": "none", "formation_energy_with_spin_orbit_eV_per_atom": -0.638, "band_gap_with_spin_orbit_eV": 1.09, "least_direct_gap_with_spin_orbit_eV": 1.09, "dimensions_of_bonding": 2, "is_polar": false, "nearest_neighbours_Å": {"Ge–Se": 2.39, "Au–Se": 2.44, "Ca–Se": 2.92}, "neighbours": {"Ca": "8 Se (4 at 2.92 and 4 at 3.82 Å) and 2 Ge at 3.57 Å", "Au": "4 Se (2 at 2.44 and 2 at 3.31 Å, the nearest two 174° apart) and 1 Au at 3.05 Å [AuSe₄, with angles of 79, 102, 157 and 174°; 2 more Se at 3.80 Å]", "Ge": "4 Se at 2.39 Å [GeSe₄ tetrahedron, angles 107 to 113°]", "Se": "1 Ge at 2.39 Å, 2 Au at 2.44 and 3.31 Å and 2 Ca at 2.92 and 3.82 Å"}, "shortest_distances_of_other_pairs_Å": {"Au–Ge": 3.63, "Ca–Au": 3.88}, "lowest_mixture_of_other_formulas": [{"formula": "GeSe2", "space_group": "I-42d", "share_of_atoms": 0.375, "formation_energy_eV_per_atom": -0.301, "structure_is_from": "the Materials Project"}, {"formula": "AuSe", "space_group": "C2/m", "share_of_atoms": 0.25, "formation_energy_eV_per_atom": -0.088, "structure_is_from": "the Materials Project"}, {"formula": "CaSe", "space_group": "Fm-3m", "share_of_atoms": 0.25, "formation_energy_eV_per_atom": -2.337, "structure_is_from": "the Materials Project"}, {"formula": "Au", "share_of_atoms": 0.125}], "energy_above_that_mixture_meV_per_atom": 68}, "structure": {"cell": {"a": 6.584, "b": 7.136, "c": 8.773}, "sites": [["Ca", "2a", 0, 0, 0], ["Au", "4h", 0.5, 0.2866, 0], ["Ge", "2d", 0, 0.5, 0], ["Se", "8k", 0.2004, 0.3049, 0.1622]], "relaxed_in": "r²SCAN+rVV10", "before_relaxation": {"source": "a calculated one from the Alexandria database", "space_group": "I222", "cell": {"a": 6.629, "b": 7.252, "c": 9.355}, "sites": [["Ca", "2a", 0, 0, 0], ["Au", "4h", 0.5, 0.2848, 0], ["Ge", "2d", 0, 0.5, 0], ["Se", "8k", 0.1991, 0.3019, 0.1536]]}}, "notes_on_the_results": {"notes": ["Through its 8 Se, Ca shares edges with 8 Au and 2 Ge, and corners with 8 Ca and 4 Ge. Through its 4 Se, Au shares edges with 4 Ca, and corners with 4 Au (Au–Se–Au 147°) and 4 Ge. Through its 4 Se, Ge shares edges with 2 Ca, and corners with 4 Ca and 8 Au.", "The strongest bonds, judged by their lengths, form layers, and the shortest contact between those is Au–Se at 3.31 Å.", "No moments survive from a start with parallel spins.", "The band gap is direct, at the zone-boundary point k = (0, 0, 1). Here k is in the reciprocal axes of the conventional cell."]}, "run_times": {"relaxation_and_ground_state": ["The learned potential PET-MAD, first guess at the structure, which DFT may not use (8 atoms): 12 s on 4 vCPUs (AMD EPYC).", "Our DFT code, r²SCAN+rVV10 single point, 2 runs (8 atoms): 7 s (3×3×3 k-mesh) and 19 s (48 k-points, spin-polarised) on 4 vCPUs (AMD EPYC).", "Our DFT code, r²SCAN+rVV10 relaxation (8 atoms, 48 k-points, 8 steps): 21 s on 4 vCPUs (AMD EPYC).", "Our DFT code, r²SCAN+rVV10 relaxation (8 atoms, 192 k-points, 6 steps): 16 s on 16 vCPUs (AMD EPYC).", "Our DFT code, r²SCAN+rVV10 single point with band energies, 2 runs (8 atoms, 48 k-points): 15 s (bands at 8 k-points) and 29 s (bands at 70 k-points) on 4 vCPUs (AMD EPYC).", "Our DFT code, r²SCAN+rVV10+SOC single point with band energies (8 atoms, 3×3×3 k-mesh, bands at 8 k-points): 25 s on 4 vCPUs (AMD EPYC).", "Together these used 13 vCPU-minutes."]}}